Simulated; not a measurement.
{"formula": "CaHf2TeO8", "space_group": "Cmmm", "property": "refractive index and optical absorption", "method": {"name": "r²SCAN by independent particles, moved to HSE06's gap, without excitons, local fields, phonons or spin–orbit coupling", "program": "dft", "known_error": "In our tests on 54 crystals with direct gaps over 1.2 eV, it missed the refractive index measured below the gap by 3% on average, while Abbe numbers were about a quarter too high, and absorption near the edge was often only half the measured."}, "notes": ["If p, d or f levels of Te form a band edge, spin–orbit coupling mixes them, which can brighten a weak or forbidden transition, though not one that parity forbids, and can shrink the spread between polarisations.", "The remaining notes are on the crystal's structure and ground state.", "The gap in r²SCAN is typically 20 to 30% too narrow, by our tests."], "structure": {"cell": {"a": 6.727, "b": 6.869, "c": 6.562}, "sites": [["Ca", "2a", 0, 0, 0], ["Hf", "4l", 0, 0.5, 0.2445], ["Te", "2d", 0, 0, 0.5], ["O", "4i", 0, 0.3207, 0], ["O", "4j", 0, 0.2867, 0.5], ["O", "8o", 0.196, 0, 0.289]], "relaxed_in": "r²SCAN", "starting_structure": "a calculated one from the Alexandria database"}, "values": {"refractive_index_at_long_wavelengths": 1.94, "electronic_permittivity": 3.75, "refractive_index_at_589_nm": 1.97, "refractive_index_at_589_nm_by_polarisation": {"along a": 1.95, "along b": 1.93, "along c": 2.02}, "birefringence_at_long_wavelengths": 0.092, "birefringence_at_589_nm": 0.095, "abbe_number": 43, "onset_of_direct_absorption_at_1_per_μm_eV": 4.81, "onset_above_band_gap_eV": 0.75, "onset_of_direct_absorption_at_10_per_μm_eV": 5.65, "direct_absorption_at_589_nm_per_μm": 0, "efficiency_of_an_ideal_solar_cell_0.5_μm_thick_by_direct_absorption_percent": 0.0}, "ground_state": {"method": "r²SCAN", "program": "dft", "energy_above_hull_meV_per_atom": 59, "magnetic_order": "none"}, "notes_on_the_results": {"notes": ["Every transition is moved up by 1.12 eV, which makes the least direct gap 4.40 eV, as in HSE06. The band gap in HSE06 is 4.07 eV, and without phonons nothing is absorbed between the two.", "The transition across r²SCAN's least direct gap, at Γ, is forbidden or nearly so: its Kane energy 2|p|²/m is under 0.01 eV. The first transition at that point whose mean Kane energy is 1 eV or more lies 0.47 eV higher.", "Direct absorption that is under 1 per μm, but can still matter in a thick piece, begins at the least direct gap of 4.40 eV.", "Some polarisation reaches 1 per μm at 4.57 eV, and at 5.22 eV all of them do, a spread of 0.65 eV. By axis, it is first reached at 4.99 eV along a, 4.57 eV along b and 5.22 eV along c.", "Up to 11 eV, the mean ε₂, smoothed by 0.1 eV, has peaks of 4.7 at 8.0 eV and 6.4 at 10.7 eV.", "The onsets share the error of HSE06's gap. In our tests on crystals other than halides to which it gave 4 to 6 eV, HSE06 missed 14 measured band gaps by 0.4 eV on average, nearly always too narrow, and 28 edges of absorption by as much, either way."]}, "run_times": {"this_property": ["HSE06 single point with band energies (12 atoms, 64 k-points, bands at 1 k-point): 17 s on 16 vCPUs (AMD EPYC).", "r²SCAN single point with independent-particle optics, 2 runs (12 atoms, 108 k-points): 16 s (1 k-point for the optics, 34 empty bands) and 2.3 min (50 empty bands, k·p interpolation between the k-points) on 4 vCPUs (AMD EPYC).", "Together these used 15 vCPU-minutes."]}}